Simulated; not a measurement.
{"property": "core-level binding energies and their shifts (XPS)", "surface": "hydroxylated β-Ga₂O₃(010), with 5.8 terminal OH and 5.8 bridging OH per nm²", "species": "What this step leaves on the surface.", "step": "Surface group's replacement, on hydroxylated β-Ga₂O₃(010), with 5.8 terminal OH and 5.8 bridging OH per nm²: MeSO₃H replaces a surface OH with O₃SMe, releasing H₂O", "equation": "OH* + MeSO₃H → O₃SMe* + H₂O", "notation": "A star marks what is bound to the surface.", "molecules": ["MeSO₃H, methanesulfonic acid", "H₂O, water"], "structure_from": "r²SCAN+rVV10 in our DFT code relaxed it, after a search with a learned potential. In that functional the step's energy is -0.90 eV, where a negative one is downhill. That doesn't show that the step occurs, and the product may have lower forms.", "series": ["Core levels after a step on several surfaces: MeSO₃H replaces a surface OH with O₃SMe, releasing H₂O, changing the surface", "Core levels after a step on hydroxylated β-Ga₂O₃(010), with 5.8 terminal OH and 5.8 bridging OH per nm²: HY replaces a surface OH with Y, releasing H₂O, changing the molecule HY"], "slab": "The slab was cut from the bulk crystal, with 6 planes, of which the lowest 2 are held. Water was split on it, at places that were sought with the learned potential PET-MAD and ranked in r²SCAN+rVV10. Its back has the same ending, which is held too. Here its cell has 90 O, 48 Ga, 34 H, C and S in all, on 1.37 nm², which makes 0.73 of the added species per nm². The clean face is metastable, as a rearranged form of a slab of 168 atoms lies about 0.9 eV lower in r²SCAN+rVV10.", "definition": "A binding energy is the energy that takes one electron out of that atom's core shell, with the other electrons relaxed and the nuclei held, as in the main line of an X-ray photoelectron spectrum (XPS). It counts from the clean face's vacuum level, with the substrate's own lines held where they are on the clean face, as spectra are aligned in practice. A measured spectrum counts from the sample's Fermi level, and so lies several eV lower, so it's the distances between the lines here, the substrate's included, that compare with one. A shift is this line less the other, so that a positive one is a higher binding energy. Its initial-state part is the change in the depth of the shell's Kohn–Sham level without a hole, and its final-state part is the rest, which is negative where the hole is better screened. Satellites, multiplets and vibrations are left out.", "method": "Plane-wave PAW DFT in VASP 6.6.1, in r²SCAN, HSE06 and PBEsol, all on that one structure, with a cutoff of 450 eV, real-space projectors, Gaussian smearing of 0.05 eV, the Γ point, and the Coulomb kernel cut off across the vacuum. The PAW files are O, Ga_d, H, C and S_GW. Each energy is the difference of two self-consistent total energies, with and without the hole (ΔSCF). The hole is spherical and has no spin, and the rest of the core is frozen. The runs have no spin. The electron leaves the slab. Our own classical correction turns the thin slab, with a hole in every cell, into a thick solid with one hole. It treats the hole as a charge in a layered dielectric (after Komsa and Pasquarello, Phys. Rev. Lett. 110, 095505, 2013), whose permittivity is the slab's own answer to a field in r²SCAN. With a hole the bands' fillings are held, with few or no empty bands, so VASP's warnings of too few bands and of their order are expected. The energy is minimised until a step gains under 3 meV, or for at most 16 steps (twice, if those still gain over 30), in PBEsol from the ground state's orbitals, and then in each other functional from the last one's. That aims at the state which grows out of the ground state, though where the hole pulls an empty level down, electrons can drift into it. Charges are Bader's, from critic2, and count the hole's own. They're only a rough guide to a shift, since a hole makes its atom's basin swell, and the border between two atoms of one element moves easily. So a species' gain of Bader electrons overstates what the hole draws from the slab, most of all where its atom is bonded to the surface. A bond here is a distance within about 0.4 Å of the sum of two covalent radii.", "scale": "The calculation gives only differences, so each functional is made to match one measured line of each element, which no shift depends on: O 1s at 539.9 eV in H2O gas (as given by Ozaki et al., 2016); S 2p3/2 at 170.2 eV in H2S gas (as given by Jolly, 1980); C 1s at 290.84 eV in CH4 gas (as given by Wang and Chong, 2025); Ga 2p3/2 at 1116.4 eV from the Fermi level in gallium (as given by the X-Ray Data Booklet), with HSE06 made to match r²SCAN on GaMe3 gas instead. ", "known_errors": "Our lab check was on OH, water and small molecules on oxides, half of them on TiO₂. r²SCAN missed 14 measured shifts between two lines of one element in one sample by 0.30 eV on average, or 11% of their mean size (HSE06 by 0.31 eV and PBEsol by 0.29 eV), and by 1.1 at most, and had the right sign in 14 of the 14 of 0.2 eV or more. It missed 4 distances between lines of unlike elements by 0.34 eV on average, or 0.16% (HSE06 by 0.26 eV and PBEsol by 0.53 eV), and by 0.5 at most. That met our own marks. It had no case like this one, with such a species on this sort of substrate, so these values' errors may be larger. The scale of Ga is set in a metallic crystal, and carries over to other materials less well. On such scales r²SCAN's binding energies of gases were off from measurements by -0.1 to +0.1 eV for Sn, -1.2 to -0.3 eV for Ti, -1.1 to -0.3 eV for Cr, +0.3 to +0.4 eV for Fe and +0.2 to +0.9 eV for Co (at most 0.3%), and no other element was tested. A distance between such a line and another element's has that error too, and shifts between like compounds should be surer. On the molecules by which we chose the PAW files, r²SCAN's shifts differed on average from those of all-electron PySCF, whose whole core relaxes, by 0.03 eV for O (2%; 8 molecules; 0.05 eV in the final-state part alone), 0.29 eV for S (6%; 6 molecules; 0.05 eV in the final-state part alone), 0.05 eV for C (1%; 10 molecules; 0.03 eV in the final-state part alone) and 0.04 eV for Ga (2%; 4 molecules; 0.29 eV in the final-state part alone). In tests on a few insulators and semiconductors, a line moved by 0.03 eV on average and 0.16 at most with the holes twice as far apart, at the same coverage (21 holes, in PBEsol); by 0.03 eV on average and 0.10 at most with a thicker slab (9 holes, in PBEsol); by 0.01 eV on average and 0.08 at most with a finer k-mesh (15 holes, in PBEsol); by 0.03 eV on average and 0.13 at most with a cutoff of 600 eV and exact projectors (9 holes, in r²SCAN). Between our thin slabs of one compound, the distance of the substrate's own lines from each other varies by up to about 0.4 eV (0.7 in SrTiO₃). No shift of a surface species from a free molecule was checked against measurements, and such a one also has the error of the face's vacuum level. The lines are for this coverage, and include the field of the species in the other cells. In three PBEsol tests outside metals, a quarter of the coverage moved a line by 0.14 to 0.37 eV, or 14 to 27% of the species' change to the vacuum level. A line also depends on its structure: bonds 0.02 Å shorter moved one molecule's Hf 4f by 0.22 eV.", "substrate": {"about": "Its own lines are of a hole on one atom near the clean slab's middle, which is only 6 Å under its outermost atoms, moved by their initial-state shifts to the mean of that element's atoms there.", "binding_energy_eV": {"Ga 2p3/2": {"r²SCAN": 1122.49, "HSE06": 1122.66, "PBEsol": 1122.23}, "O 1s": {"r²SCAN": 535.74, "HSE06": 535.76, "PBEsol": 535.77}}, "standard_deviation_of_those_atoms'_levels_in_r²SCAN_eV": {"Ga": 0.1, "O": 0.19}, "electronic_permittivity_in_the_slab's_middle_in_r²SCAN": 3.7, "change_of_the_vacuum_level_from_the_clean_face's_in_r²SCAN_eV": -0.02}, "lines": [{"line": "O 1s", "atom": "O1", "which_is": "O in CH3O3S, bonded to S, and to Ga of the surface", "atoms_like_it_with_itself": 1, "bond_lengths_ang": {"S": [1.51], "surface Ga": [1.93]}, "height_over_the_clean_face's_outermost_heavy_atom_ang": -0.2, "binding_energy_eV": {"r²SCAN": 537.33, "HSE06": 537.34, "PBEsol": 537.27}, "shifts": [{"from": "the substrate's own line", "eV": {"r²SCAN": 1.59, "HSE06": 1.59, "PBEsol": 1.49}, "initial-state_part_in_r²SCAN_eV": 0.73, "final-state_part_in_r²SCAN_eV": 0.86}, {"from": "free MeSO3H's O bonded to S", "eV": {"r²SCAN": -1.11, "HSE06": -1.1, "PBEsol": -1.25}, "initial-state_part_in_r²SCAN_eV": 0.49, "final-state_part_in_r²SCAN_eV": -1.6}], "in_r²SCAN": {"bader_charge_without_and_with_the_hole_e": [-1.37, -0.79], "species'_gain_of_bader_electrons_with_the_hole": 0.18, "correction_for_the_hole's_images_already_included_eV": 2.59}}, {"line": "S 2p3/2", "atom": "S2", "which_is": "S in CH3O3S, bonded to 3 O and C", "atoms_like_it_with_itself": 1, "bond_lengths_ang": {"O": [1.45, 1.46, 1.51], "C": [1.76]}, "hydrogen_bonds": ["accepted from O, 2.47 Å from the H"], "height_over_the_clean_face's_outermost_heavy_atom_ang": 0.8, "binding_energy_eV": {"r²SCAN": 173.44, "HSE06": 173.67, "PBEsol": 173.04}, "shifts": [{"from": "free MeSO3H's S bonded to 3 O and C", "eV": {"r²SCAN": -1.42, "HSE06": -1.41, "PBEsol": -1.51}, "initial-state_part_in_r²SCAN_eV": -0.1, "final-state_part_in_r²SCAN_eV": -1.32}], "in_r²SCAN": {"bader_charge_without_and_with_the_hole_e": [3.21, 2.38], "species'_gain_of_bader_electrons_with_the_hole": 0.14, "correction_for_the_hole's_images_already_included_eV": 2.68}}, {"line": "C 1s", "atom": "C3", "which_is": "C in CH3O3S, bonded to 3 H and S", "atoms_like_it_with_itself": 1, "bond_lengths_ang": {"H": [1.09, 1.09, 1.09], "S": [1.76]}, "height_over_the_clean_face's_outermost_heavy_atom_ang": 2.0, "binding_energy_eV": {"r²SCAN": 290.69, "HSE06": 290.78, "PBEsol": 290.6}, "shifts": [{"from": "free MeSO3H's C bonded to 3 H and S", "eV": {"r²SCAN": -1.44, "HSE06": -1.43, "PBEsol": -1.5}, "initial-state_part_in_r²SCAN_eV": -0.4, "final-state_part_in_r²SCAN_eV": -1.04}], "in_r²SCAN": {"bader_charge_without_and_with_the_hole_e": [-0.14, -1.19], "species'_gain_of_bader_electrons_with_the_hole": 0.12, "correction_for_the_hole's_images_already_included_eV": 2.84}}, {"line": "O 1s", "atom": "O4", "which_is": "O in CH3O3S, bonded to S", "atoms_like_it_with_itself": 2, "bond_lengths_ang": {"S": [1.45]}, "hydrogen_bonds": ["accepted from O, 2.01 Å from the H"], "height_over_the_clean_face's_outermost_heavy_atom_ang": 1.3, "binding_energy_eV": {"r²SCAN": 536.94, "HSE06": 536.96, "PBEsol": 536.93}, "shifts": [{"from": "the substrate's own line", "eV": {"r²SCAN": 1.2, "HSE06": 1.21, "PBEsol": 1.16}, "initial-state_part_in_r²SCAN_eV": 0.02, "final-state_part_in_r²SCAN_eV": 1.18}, {"from": "free MeSO3H's O bonded to S", "eV": {"r²SCAN": -1.5, "HSE06": -1.49, "PBEsol": -1.59}, "initial-state_part_in_r²SCAN_eV": -0.22, "final-state_part_in_r²SCAN_eV": -1.28}], "in_r²SCAN": {"bader_charge_without_and_with_the_hole_e": [-1.35, -0.75], "species'_gain_of_bader_electrons_with_the_hole": 0.12, "range_of_the_like_atoms'_initial-state_shifts_from_this_one_eV": [0.0, 0.15], "correction_for_the_hole's_images_already_included_eV": 2.71}}, {"line": "Ga 2p3/2", "atom": "Ga5", "which_is": "surface Ga bonded to 4 O, and to O of the species", "atoms_like_it_with_itself": 1, "bond_lengths_ang": {"O": [1.86, 1.87, 1.91, 2.02], "species O": [1.93]}, "height_over_the_clean_face's_outermost_heavy_atom_ang": -1.9, "binding_energy_eV": {"r²SCAN": 1123.0, "HSE06": 1123.18, "PBEsol": 1122.73}, "shifts": [{"from": "the substrate's own line", "eV": {"r²SCAN": 0.51, "HSE06": 0.52, "PBEsol": 0.5}, "initial-state_part_in_r²SCAN_eV": 0.37, "final-state_part_in_r²SCAN_eV": 0.14}], "in_r²SCAN": {"bader_charge_without_and_with_the_hole_e": [1.99, 2.39], "correction_for_the_hole's_images_already_included_eV": 2.36}}], "agreement_of_the_functionals": {"shifts_whose_sign_they_agree_on": 7, "shifts_whose_sign_they_disagree_on": 0, "their_mean_span": "0.08 eV, or 7% of the shifts' mean size"}, "clean_face's_top_atoms'_binding_energies_in_r²SCAN_eV": ["O bonded to H and Ga, 0.2 Å deep: 536.30", "O bonded to H and Ga, 0.6 Å deep: 536.90", "Ga bonded to 4 O, 1.6 Å deep: 1122.52", "O bonded to H and 2 Ga, 1.7 Å deep: 536.92", "Ga bonded to 5 O, 1.9 Å deep: 1122.60", "Ga bonded to 6 O, 3.2 Å deep: 1122.49", "O bonded to 3 Ga, 1.9 Å deep: 535.66", "O bonded to 4 Ga, 3.3 Å deep: 535.92", "Ga bonded to 4 O, 3.4 Å deep: 1122.70"], "structure": {"about": "In Å, with z along the outward normal. The atoms with lines are numbered, and the rest of the species and the slab's nearest atoms follow.", "cell_ang": [[11.595, 0.0, 0.0], [-2.913, 11.854, 0.0], [0.0, 0.0, 25.0]], "atoms": ["O1 0.00 0.00 0.00", "S2 -1.02 -0.57 0.95", "C3 -1.04 0.63 2.24", "O4 -0.59 -1.84 1.49", "Ga5 0.84 -0.15 -1.73", "O -2.36 -0.58 0.36", "H -1.23 1.60 1.79", "H -0.06 0.63 2.72", "H -1.82 0.35 2.94", "H -2.23 -1.74 -0.85", "O -0.31 -0.17 -3.19", "O 1.16 1.68 -1.68", "O 1.14 -2.03 -1.58", "H -0.43 -3.56 0.46", "O 2.35 -0.08 -3.07", "H 0.64 -2.57 -0.91", "O -1.84 -2.18 -1.65", "O -0.17 3.50 0.22", "H -0.98 3.97 0.46", "O -0.18 -3.99 -0.37", "H -2.47 2.14 -0.77", "Ga 0.98 -0.20 -4.67", "Ga 2.56 1.95 -3.01", "O -1.94 1.84 -1.54", "Ga -0.31 2.76 -1.41", "Ga -1.90 -1.05 -3.13", "Ga 1.17 -3.10 -3.12", "O 7.03 -2.08 -1.60", "Ga 6.61 -0.17 -1.68", "O -3.17 3.81 0.07", "O 1.19 1.78 -4.59", "Ga 3.91 -1.07 -3.09", "O 1.14 -2.11 -4.65"]}, "run_times": ["the ground state of a slab in VASP, in PBEsol and then r²SCAN and then HSE06, with its answer to a field (174 atoms): 2,998 s on 16 vCPUs (AMD EPYC).", "a core hole of a slab in VASP, in PBEsol and then r²SCAN and then HSE06, 5 runs (174 atoms): 1,962 to 3,455 s each on 16 vCPUs (AMD EPYC, Intel Xeon)."]}